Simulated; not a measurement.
{"formula": "NiFeO(PO4)", "space_group": "Pnma", "property": "shifts of the vibrations at Γ with pressure", "method": {"name": "harmonic modes at Γ, from force constants by displacements in r²SCAN+U, in cells with 2% less and more volume, with the shape and atoms relaxed, in the same magnetic order", "program": "The DFT code, with our own scripts for the modes and their slopes", "known_error": "We haven't tested a magnet's slopes against measurement, but in 14 insulators without moments, half of 62 measured slopes, all under 10 cm⁻¹ per GPa, were met within 0.4."}, "notes": ["A Grüneisen parameter is −d ln ν/d ln V, and a slope is that times the frequency over the bulk modulus, both at zero pressure and 0 K.", "In our tests, two codes' Grüneisen parameters differed by up to 0.15 for lines above 170 cm⁻¹, and mostly by up to 0.4 for those from 90 to 150, and none under 90 was compared. For a line near 90 cm⁻¹ that pressure softens fast, they were −5.9 and −4.4.", "Polar modes are taken at their transverse frequencies.", "The remaining notes are on the crystal's structure and ground state.", "In our tests on oxides, the gap in r²SCAN with a U missed measured ones by 0.5 eV on average, and was about as often too wide as too narrow.", "r²SCAN+U can choose the wrong magnetic order, or give one to a crystal that really has none."], "values": {"highest_mode_slope_cm-1_per_GPa": 4.2, "highest_mode_gruneisen_parameter": 0.57, "least_gruneisen_parameter_of_modes_from_50_cm-1": -4.5, "modes": [{"frequency_cm-1": 94, "symmetry": "B3u", "allowed_in": "infrared", "gruneisen_parameter": 2.3, "slope_cm-1_per_GPa": 1.4, "kinetic_energy_and_motion": "Fe 46%, O 26%, Ni 15%"}, {"frequency_cm-1": 106, "symmetry": "Au", "allowed_in": "neither Raman nor infrared", "gruneisen_parameter": -2.8, "slope_cm-1_per_GPa": -2.0, "kinetic_energy_and_motion": "O 62%, Fe 19%"}, {"frequency_cm-1": 112, "symmetry": "Ag", "allowed_in": "Raman", "gruneisen_parameter": 0.4, "slope_cm-1_per_GPa": 0.3, "kinetic_energy_and_motion": "Fe 42%, O 38%, P 20%"}, {"frequency_cm-1": 116, "symmetry": "B3g", "allowed_in": "Raman", "gruneisen_parameter": -4.5, "slope_cm-1_per_GPa": -3.5, "kinetic_energy_and_motion": "O 92%; turns PO₄ groups"}, {"frequency_cm-1": 124, "symmetry": "B2g", "allowed_in": "Raman", "gruneisen_parameter": 0.6, "slope_cm-1_per_GPa": 0.5, "kinetic_energy_and_motion": "O 57%, Fe 39%"}, {"frequency_cm-1": 134, "symmetry": "B1u", "allowed_in": "infrared", "gruneisen_parameter": 0.7, "slope_cm-1_per_GPa": 0.7, "kinetic_energy_and_motion": "Ni 37%, Fe 29%, O 25%"}, {"frequency_cm-1": 147, "symmetry": "B1g", "allowed_in": "Raman", "gruneisen_parameter": 0.6, "slope_cm-1_per_GPa": 0.6, "kinetic_energy_and_motion": "Fe 56%, O 35%"}, {"frequency_cm-1": 148, "symmetry": "B1u", "allowed_in": "infrared", "gruneisen_parameter": 1.1, "slope_cm-1_per_GPa": 1.0, "kinetic_energy_and_motion": "O 60%, Ni 31%; turns PO₄ groups"}, {"frequency_cm-1": 152, "symmetry": "Au", "allowed_in": "neither Raman nor infrared", "gruneisen_parameter": -0.2, "slope_cm-1_per_GPa": -0.2, "kinetic_energy_and_motion": "Ni 65%, O 24%"}, {"frequency_cm-1": 157, "symmetry": "B1g", "allowed_in": "Raman", "gruneisen_parameter": -0.7, "slope_cm-1_per_GPa": -0.8, "kinetic_energy_and_motion": "O 88%; turns PO₄ groups"}, {"frequency_cm-1": 160, "symmetry": "B2u", "allowed_in": "infrared", "gruneisen_parameter": 0.0, "slope_cm-1_per_GPa": 0.0, "kinetic_energy_and_motion": "O 49%, Ni 48%"}, {"frequency_cm-1": 160, "symmetry": "B3g", "allowed_in": "Raman", "gruneisen_parameter": -0.1, "slope_cm-1_per_GPa": -0.1, "kinetic_energy_and_motion": "Fe 61%, O 26%"}, {"frequency_cm-1": 166, "symmetry": "B2u", "allowed_in": "infrared", "gruneisen_parameter": 0.3, "slope_cm-1_per_GPa": 0.4, "kinetic_energy_and_motion": "Ni 67%, Fe 20%"}, {"frequency_cm-1": 173, "symmetry": "Au", "allowed_in": "neither Raman nor infrared", "gruneisen_parameter": 0.42, "slope_cm-1_per_GPa": 0.5, "kinetic_energy_and_motion": "Ni 77%, O 20%"}, {"frequency_cm-1": 177, "symmetry": "Au", "allowed_in": "neither Raman nor infrared", "gruneisen_parameter": 0.17, "slope_cm-1_per_GPa": 0.2, "kinetic_energy_and_motion": "Ni 42%, O 29%, Fe 29%"}, {"frequency_cm-1": 178, "symmetry": "Ag", "allowed_in": "Raman", "gruneisen_parameter": 1.19, "slope_cm-1_per_GPa": 1.4, "kinetic_energy_and_motion": "Fe 78%, O 19%"}, {"frequency_cm-1": 194, "symmetry": "B2u", "allowed_in": "infrared", "gruneisen_parameter": 0.64, "slope_cm-1_per_GPa": 0.8, "kinetic_energy_and_motion": "Ni 60%, O 34%"}, {"frequency_cm-1": 199, "symmetry": "Ag", "allowed_in": "Raman", "gruneisen_parameter": 0.78, "slope_cm-1_per_GPa": 1.0, "kinetic_energy_and_motion": "O 54%, Fe 35%"}, {"frequency_cm-1": 199, "symmetry": "B2g", "allowed_in": "Raman", "gruneisen_parameter": 1.43, "slope_cm-1_per_GPa": 1.9, "kinetic_energy_and_motion": "O 71%, P 23%; shifts PO₄ groups"}, {"frequency_cm-1": 203, "symmetry": "B1u", "allowed_in": "infrared", "gruneisen_parameter": 1.17, "slope_cm-1_per_GPa": 1.6, "kinetic_energy_and_motion": "Ni 62%, O 16%"}, {"frequency_cm-1": 207, "symmetry": "B3u", "allowed_in": "infrared", "gruneisen_parameter": 1.39, "slope_cm-1_per_GPa": 1.9, "kinetic_energy_and_motion": "Fe 69%, O 16%"}, {"frequency_cm-1": 216, "symmetry": "Au", "allowed_in": "neither Raman nor infrared", "gruneisen_parameter": 1.22, "slope_cm-1_per_GPa": 1.7, "kinetic_energy_and_motion": "Ni 56%, O 28%"}, {"frequency_cm-1": 217, "symmetry": "B3u", "allowed_in": "infrared", "gruneisen_parameter": 0.42, "slope_cm-1_per_GPa": 0.6, "kinetic_energy_and_motion": "Ni 48%, O 44%"}, {"frequency_cm-1": 218, "symmetry": "B3u", "allowed_in": "infrared", "gruneisen_parameter": 1.34, "slope_cm-1_per_GPa": 1.9, "kinetic_energy_and_motion": "Ni 56%, O 39%"}, {"frequency_cm-1": 220, "symmetry": "B1u", "allowed_in": "infrared", "gruneisen_parameter": 1.35, "slope_cm-1_per_GPa": 2.0, "kinetic_energy_and_motion": "O 43%, Ni 39%"}, {"frequency_cm-1": 241, "symmetry": "B2u", "allowed_in": "infrared", "gruneisen_parameter": 0.94, "slope_cm-1_per_GPa": 1.5, "kinetic_energy_and_motion": "Ni 61%, O 23%"}, {"frequency_cm-1": 249, "symmetry": "B2g", "allowed_in": "Raman", "gruneisen_parameter": 1.63, "slope_cm-1_per_GPa": 2.7, "kinetic_energy_and_motion": "O 69%, P 23%; shifts PO₄ groups"}, {"frequency_cm-1": 256, "symmetry": "Ag", "allowed_in": "Raman", "gruneisen_parameter": 1.73, "slope_cm-1_per_GPa": 2.9, "kinetic_energy_and_motion": "O 80%, P 16%"}, {"frequency_cm-1": 266, "symmetry": "B3u", "allowed_in": "infrared", "gruneisen_parameter": 1.33, "slope_cm-1_per_GPa": 2.3, "kinetic_energy_and_motion": "Ni 80%, O 20%"}, {"frequency_cm-1": 269, "symmetry": "B3g", "allowed_in": "Raman", "gruneisen_parameter": 1.26, "slope_cm-1_per_GPa": 2.2, "kinetic_energy_and_motion": "O 89%; turns PO₄ groups"}, {"frequency_cm-1": 290, "symmetry": "B2g", "allowed_in": "Raman", "gruneisen_parameter": 1.02, "slope_cm-1_per_GPa": 2.0, "kinetic_energy_and_motion": "Fe 78%, O 22%"}, {"frequency_cm-1": 293, "symmetry": "B3u", "allowed_in": "infrared", "gruneisen_parameter": 2.01, "slope_cm-1_per_GPa": 3.9, "kinetic_energy_and_motion": "Ni 45%, O 41%"}, {"frequency_cm-1": 297, "symmetry": "B1g", "allowed_in": "Raman", "gruneisen_parameter": 1.23, "slope_cm-1_per_GPa": 2.4, "kinetic_energy_and_motion": "O 79%, Fe 17%"}, {"frequency_cm-1": 301, "symmetry": "Ag", "allowed_in": "Raman", "gruneisen_parameter": 1.46, "slope_cm-1_per_GPa": 2.9, "kinetic_energy_and_motion": "O 70%, Fe 21%"}, {"frequency_cm-1": 308, "symmetry": "B2g", "allowed_in": "Raman", "gruneisen_parameter": 1.39, "slope_cm-1_per_GPa": 2.9, "kinetic_energy_and_motion": "O 47%, Fe 45%"}, {"frequency_cm-1": 309, "symmetry": "B1u", "allowed_in": "infrared", "gruneisen_parameter": 2.48, "slope_cm-1_per_GPa": 5.1, "kinetic_energy_and_motion": "Ni 42%, O 42%"}, {"frequency_cm-1": 313, "symmetry": "Au", "allowed_in": "neither Raman nor infrared", "gruneisen_parameter": 1.93, "slope_cm-1_per_GPa": 4.0, "kinetic_energy_and_motion": "O 59%, Ni 30%"}, {"frequency_cm-1": 320, "symmetry": "B3u", "allowed_in": "infrared", "gruneisen_parameter": 1.11, "slope_cm-1_per_GPa": 2.4, "kinetic_energy_and_motion": "O 46%, Fe 28%, P 21%"}, {"frequency_cm-1": 324, "symmetry": "B2u", "allowed_in": "infrared", "gruneisen_parameter": 1.7, "slope_cm-1_per_GPa": 3.6, "kinetic_energy_and_motion": "O 67%, Ni 23%"}, {"frequency_cm-1": 333, "symmetry": "B1u", "allowed_in": "infrared", "gruneisen_parameter": 1.04, "slope_cm-1_per_GPa": 2.3, "kinetic_energy_and_motion": "O 37%, Fe 36%, Ni 26%"}, {"frequency_cm-1": 352, "symmetry": "B2u", "allowed_in": "infrared", "gruneisen_parameter": 0.48, "slope_cm-1_per_GPa": 1.1, "kinetic_energy_and_motion": "O 85%"}, {"frequency_cm-1": 354, "symmetry": "B1u", "allowed_in": "infrared", "gruneisen_parameter": 1.44, "slope_cm-1_per_GPa": 3.4, "kinetic_energy_and_motion": "Fe 63%, Ni 28%"}, {"frequency_cm-1": 359, "symmetry": "B3g", "allowed_in": "Raman", "gruneisen_parameter": 0.57, "slope_cm-1_per_GPa": 1.4, "kinetic_energy_and_motion": "O 98%"}, {"frequency_cm-1": 360, "symmetry": "Ag", "allowed_in": "Raman", "gruneisen_parameter": 1.08, "slope_cm-1_per_GPa": 2.6, "kinetic_energy_and_motion": "O 92%"}, {"frequency_cm-1": 366, "symmetry": "B3u", "allowed_in": "infrared", "gruneisen_parameter": 1.19, "slope_cm-1_per_GPa": 2.9, "kinetic_energy_and_motion": "O 90%"}, {"frequency_cm-1": 373, "symmetry": "Au", "allowed_in": "neither Raman nor infrared", "gruneisen_parameter": 0.93, "slope_cm-1_per_GPa": 2.3, "kinetic_energy_and_motion": "O 87%"}, {"frequency_cm-1": 387, "symmetry": "B2g", "allowed_in": "Raman", "gruneisen_parameter": 1.31, "slope_cm-1_per_GPa": 3.4, "kinetic_energy_and_motion": "O 91%"}, {"frequency_cm-1": 388, "symmetry": "B1u", "allowed_in": "infrared", "gruneisen_parameter": 1.14, "slope_cm-1_per_GPa": 2.9, "kinetic_energy_and_motion": "O 88%"}, {"frequency_cm-1": 392, "symmetry": "B3g", "allowed_in": "Raman", "gruneisen_parameter": 1.51, "slope_cm-1_per_GPa": 3.9, "kinetic_energy_and_motion": "O 70%, Fe 25%; stretches Fe–O"}, {"frequency_cm-1": 396, "symmetry": "B1g", "allowed_in": "Raman", "gruneisen_parameter": 0.48, "slope_cm-1_per_GPa": 1.3, "kinetic_energy_and_motion": "O 97%; bends PO₄ groups"}, {"frequency_cm-1": 396, "symmetry": "B2u", "allowed_in": "infrared", "gruneisen_parameter": 0.88, "slope_cm-1_per_GPa": 2.3, "kinetic_energy_and_motion": "O 84%"}, {"frequency_cm-1": 400, "symmetry": "Au", "allowed_in": "neither Raman nor infrared", "gruneisen_parameter": 1.51, "slope_cm-1_per_GPa": 4.0, "kinetic_energy_and_motion": "O 74%, Fe 19%; stretches Fe–O"}, {"frequency_cm-1": 409, "symmetry": "B1g", "allowed_in": "Raman", "gruneisen_parameter": 1.45, "slope_cm-1_per_GPa": 4.0, "kinetic_energy_and_motion": "O 77%, Fe 20%; stretches Fe–O"}, {"frequency_cm-1": 418, "symmetry": "B1g", "allowed_in": "Raman", "gruneisen_parameter": 0.72, "slope_cm-1_per_GPa": 2.0, "kinetic_energy_and_motion": "O 91%"}, {"frequency_cm-1": 426, "symmetry": "B2u", "allowed_in": "infrared", "gruneisen_parameter": 1.41, "slope_cm-1_per_GPa": 4.0, "kinetic_energy_and_motion": "O 84%"}, {"frequency_cm-1": 438, "symmetry": "Au", "allowed_in": "neither Raman nor infrared", "gruneisen_parameter": 0.85, "slope_cm-1_per_GPa": 2.5, "kinetic_energy_and_motion": "O 89%"}, {"frequency_cm-1": 448, "symmetry": "Ag", "allowed_in": "Raman", "gruneisen_parameter": 0.75, "slope_cm-1_per_GPa": 2.2, "kinetic_energy_and_motion": "O 94%; bends PO₄ groups"}, {"frequency_cm-1": 457, "symmetry": "B3g", "allowed_in": "Raman", "gruneisen_parameter": 0.74, "slope_cm-1_per_GPa": 2.2, "kinetic_energy_and_motion": "O 93%"}, {"frequency_cm-1": 465, "symmetry": "B1u", "allowed_in": "infrared", "gruneisen_parameter": 0.78, "slope_cm-1_per_GPa": 2.4, "kinetic_energy_and_motion": "O 91%; bends PO₄ groups"}, {"frequency_cm-1": 465, "symmetry": "B2g", "allowed_in": "Raman", "gruneisen_parameter": 0.73, "slope_cm-1_per_GPa": 2.3, "kinetic_energy_and_motion": "O 85%; bends PO₄ groups"}, {"frequency_cm-1": 480, "symmetry": "B3u", "allowed_in": "infrared", "gruneisen_parameter": 1.16, "slope_cm-1_per_GPa": 3.7, "kinetic_energy_and_motion": "O 89%; bends PO₄ groups"}, {"frequency_cm-1": 542, "symmetry": "Ag", "allowed_in": "Raman", "gruneisen_parameter": 1.58, "slope_cm-1_per_GPa": 5.7, "kinetic_energy_and_motion": "O 82%; stretches Fe–O"}, {"frequency_cm-1": 567, "symmetry": "B3u", "allowed_in": "infrared", "gruneisen_parameter": 0.41, "slope_cm-1_per_GPa": 1.6, "kinetic_energy_and_motion": "O 60%, P 33%; bends PO₄ groups"}, {"frequency_cm-1": 582, "symmetry": "Au", "allowed_in": "neither Raman nor infrared", "gruneisen_parameter": 0.46, "slope_cm-1_per_GPa": 1.8, "kinetic_energy_and_motion": "O 68%, P 27%; bends PO₄ groups"}, {"frequency_cm-1": 585, "symmetry": "Ag", "allowed_in": "Raman", "gruneisen_parameter": 1.0, "slope_cm-1_per_GPa": 3.9, "kinetic_energy_and_motion": "O 67%, P 27%; bends PO₄ groups"}, {"frequency_cm-1": 586, "symmetry": "B3u", "allowed_in": "infrared", "gruneisen_parameter": 2.17, "slope_cm-1_per_GPa": 8.4, "kinetic_energy_and_motion": "O 92%; stretches Fe–O"}, {"frequency_cm-1": 588, "symmetry": "B1u", "allowed_in": "infrared", "gruneisen_parameter": 0.79, "slope_cm-1_per_GPa": 3.1, "kinetic_energy_and_motion": "O 74%, P 21%; bends PO₄ groups"}, {"frequency_cm-1": 589, "symmetry": "B1g", "allowed_in": "Raman", "gruneisen_parameter": 0.34, "slope_cm-1_per_GPa": 1.3, "kinetic_energy_and_motion": "O 72%, P 25%; bends PO₄ groups"}, {"frequency_cm-1": 589, "symmetry": "B2u", "allowed_in": "infrared", "gruneisen_parameter": 0.53, "slope_cm-1_per_GPa": 2.1, "kinetic_energy_and_motion": "O 65%, P 29%; bends PO₄ groups"}, {"frequency_cm-1": 591, "symmetry": "B3g", "allowed_in": "Raman", "gruneisen_parameter": 0.39, "slope_cm-1_per_GPa": 1.5, "kinetic_energy_and_motion": "O 71%, P 28%; bends PO₄ groups"}, {"frequency_cm-1": 595, "symmetry": "B2g", "allowed_in": "Raman", "gruneisen_parameter": 1.25, "slope_cm-1_per_GPa": 4.9, "kinetic_energy_and_motion": "O 89%; stretches Fe–O"}, {"frequency_cm-1": 607, "symmetry": "B2g", "allowed_in": "Raman", "gruneisen_parameter": 0.66, "slope_cm-1_per_GPa": 2.6, "kinetic_energy_and_motion": "O 67%, P 27%; bends PO₄ groups"}, {"frequency_cm-1": 612, "symmetry": "B1u", "allowed_in": "infrared", "gruneisen_parameter": 0.65, "slope_cm-1_per_GPa": 2.6, "kinetic_energy_and_motion": "O 73%, P 24%; bends PO₄ groups"}, {"frequency_cm-1": 618, "symmetry": "B3u", "allowed_in": "infrared", "gruneisen_parameter": 0.54, "slope_cm-1_per_GPa": 2.2, "kinetic_energy_and_motion": "O 75%, P 24%; bends PO₄ groups"}, {"frequency_cm-1": 624, "symmetry": "Ag", "allowed_in": "Raman", "gruneisen_parameter": 0.74, "slope_cm-1_per_GPa": 3.0, "kinetic_energy_and_motion": "O 80%, P 19%; bends PO₄ groups"}, {"frequency_cm-1": 629, "symmetry": "B1u", "allowed_in": "infrared", "gruneisen_parameter": 1.48, "slope_cm-1_per_GPa": 6.2, "kinetic_energy_and_motion": "O 86%; stretches Fe–O"}, {"frequency_cm-1": 643, "symmetry": "B2g", "allowed_in": "Raman", "gruneisen_parameter": 1.02, "slope_cm-1_per_GPa": 4.4, "kinetic_energy_and_motion": "O 80%, P 16%; bends PO₄ groups"}, {"frequency_cm-1": 981, "symmetry": "B3u", "allowed_in": "infrared", "gruneisen_parameter": 0.67, "slope_cm-1_per_GPa": 4.4, "kinetic_energy_and_motion": "O 83%, P 17%; stretches P–O"}, {"frequency_cm-1": 987, "symmetry": "Ag", "allowed_in": "Raman", "gruneisen_parameter": 0.61, "slope_cm-1_per_GPa": 4.0, "kinetic_energy_and_motion": "O 69%, P 31%; stretches P–O antisymmetrically"}, {"frequency_cm-1": 987, "symmetry": "B1u", "allowed_in": "infrared", "gruneisen_parameter": 0.61, "slope_cm-1_per_GPa": 4.0, "kinetic_energy_and_motion": "O 76%, P 24%; stretches P–O"}, {"frequency_cm-1": 988, "symmetry": "B2g", "allowed_in": "Raman", "gruneisen_parameter": 0.64, "slope_cm-1_per_GPa": 4.2, "kinetic_energy_and_motion": "O 92%; stretches P–O"}, {"frequency_cm-1": 1015, "symmetry": "Ag", "allowed_in": "Raman", "gruneisen_parameter": 0.8, "slope_cm-1_per_GPa": 5.4, "kinetic_energy_and_motion": "O 87%; stretches P–O"}, {"frequency_cm-1": 1015, "symmetry": "Au", "allowed_in": "neither Raman nor infrared", "gruneisen_parameter": 0.84, "slope_cm-1_per_GPa": 5.7, "kinetic_energy_and_motion": "O 61%, P 39%; stretches P–O antisymmetrically"}, {"frequency_cm-1": 1016, "symmetry": "B1u", "allowed_in": "infrared", "gruneisen_parameter": 0.76, "slope_cm-1_per_GPa": 5.1, "kinetic_energy_and_motion": "O 79%, P 20%; stretches P–O"}, {"frequency_cm-1": 1017, "symmetry": "B2u", "allowed_in": "infrared", "gruneisen_parameter": 0.84, "slope_cm-1_per_GPa": 5.6, "kinetic_energy_and_motion": "O 61%, P 39%; stretches P–O antisymmetrically"}, {"frequency_cm-1": 1024, "symmetry": "B3g", "allowed_in": "Raman", "gruneisen_parameter": 0.84, "slope_cm-1_per_GPa": 5.7, "kinetic_energy_and_motion": "O 61%, P 39%; stretches P–O antisymmetrically"}, {"frequency_cm-1": 1033, "symmetry": "B1g", "allowed_in": "Raman", "gruneisen_parameter": 0.82, "slope_cm-1_per_GPa": 5.6, "kinetic_energy_and_motion": "O 60%, P 40%; stretches P–O antisymmetrically"}, {"frequency_cm-1": 1038, "symmetry": "B3u", "allowed_in": "infrared", "gruneisen_parameter": 0.72, "slope_cm-1_per_GPa": 5.0, "kinetic_energy_and_motion": "O 76%, P 24%; stretches P–O"}, {"frequency_cm-1": 1075, "symmetry": "B2g", "allowed_in": "Raman", "gruneisen_parameter": 0.7, "slope_cm-1_per_GPa": 5.0, "kinetic_energy_and_motion": "O 63%, P 36%; stretches P–O antisymmetrically"}, {"frequency_cm-1": 1082, "symmetry": "Ag", "allowed_in": "Raman", "gruneisen_parameter": 0.65, "slope_cm-1_per_GPa": 4.7, "kinetic_energy_and_motion": "O 68%, P 32%; stretches P–O antisymmetrically"}, {"frequency_cm-1": 1088, "symmetry": "B2g", "allowed_in": "Raman", "gruneisen_parameter": 0.68, "slope_cm-1_per_GPa": 4.9, "kinetic_energy_and_motion": "O 66%, P 34%; stretches P–O antisymmetrically"}, {"frequency_cm-1": 1118, "symmetry": "B1u", "allowed_in": "infrared", "gruneisen_parameter": 0.64, "slope_cm-1_per_GPa": 4.8, "kinetic_energy_and_motion": "O 66%, P 34%; stretches P–O antisymmetrically"}, {"frequency_cm-1": 1123, "symmetry": "B3u", "allowed_in": "infrared", "gruneisen_parameter": 0.57, "slope_cm-1_per_GPa": 4.2, "kinetic_energy_and_motion": "O 66%, P 33%; stretches P–O antisymmetrically"}], "bulk_modulus_GPa": 151, "percent_change_of_axes_for_1_percent_of_volume": {"a": 0.33, "b": 0.2, "c": 0.46}}, "structure": {"cell": {"a": 7.203, "b": 6.402, "c": 7.507}, "sites": [["Ni", "4a", 0, 0, 0], ["Fe", "4c", 0.1426, 0.25, 0.2924], ["P", "4c", 0.3699, 0.25, 0.8567], ["O", "4c", 0.0421, 0.25, 0.5268], ["O", "4c", 0.1923, 0.25, 0.9725], ["O", "4c", 0.3976, 0.25, 0.3535], ["O", "8d", 0.1327, 0.5568, 0.235]], "relaxed_in": "r²SCAN+U (U = 2.4 eV on Ni and 2.5 eV on Fe)", "starting_structure": "a measured one from the Crystallography Open Database"}, "ground_state": {"method": "r²SCAN+U", "program": "dft", "energy_above_hull_meV_per_atom": 0, "magnetic_order": "antiferromagnetic"}, "notes_on_the_results": {"notes": ["A separate calculation of its harmonic spectrum, by frozen waves, found no imaginary mode at its own wavevectors."]}, "run_times": {"this_property": ["r²SCAN+U relaxation in a fixed cell, 8 runs (32 atoms, 120 k-points, spin-polarised): from 47 s (2 steps) to 1.9 min (6 steps) on 16 vCPUs (AMD EPYC), summing to 11 min.", "r²SCAN+U finite-difference Γ-point phonons with their ground state, 3 runs (32 atoms, 48 k-points, spin-polarised): 19 to 20 min each on 16 vCPUs (AMD EPYC), summing to 58 min.", "Together these used 18 vCPU-hours."]}}